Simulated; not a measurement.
{"material": "amorphous Sc₀.₆Zr₀.₄O₁.₂₄N₀.₃₁ on GaN", "family": "amorphous insulators on GaN and silicon carbide", "design": {"channel": "GaN", "host": "Sc", "guest": "Zr", "share": 0.4, "nitrogen": 0.2}, "what": "one cell of amorphous Sc₀.₆Zr₀.₄O₁.₂₄N₀.₃₁", "formula": "Sc25Zr17N13O52", "method": "Quenched from the melt with the learned potential PET-MAD, which also gave the vibrations, and relaxed with its cell in r²SCAN (our DFT code). The gap with vibrations is from one snapshot, so its difference from the gap at rest is noisy. A gap is at Γ. It passes over one filled level for every 20 anions, and up to as many empty ones that are spread over fewer than ten atoms. The optical permittivity is from r²SCAN in VASP.", "check_against_measurements": {"summary": "Barriers for holes were compared with 18 photoemission values from three groups, mostly of simple oxides on GaN. A change of insulator within one group's values was 0.63 eV off, against 1.03 eV for predicting no change, but among the metal oxides alone it was hardly better than predicting no change. Barriers for electrons failed the same check (1.6 eV off, no better than no change), and oxynitrides, the interface's own dipole and the other properties are unchecked.", "properties": {"barrier for holes": {"bar": "missed, with an error in a change of 0.63 eV, where 0.5 was allowed and predicting no change gives 1.03", "least_change_taken_as_resolved": "0.65 eV"}}, "failed": {"barrier for electrons": "an error in a change of 1.63 eV, against a bar of 0.50 and 1.60 for predicting no change"}}, "known_limit": "Against 12 measured cases on GaN and SiC, ten of this method's conduction edges were within about 0.8 eV, as often high as low. MgO's was about 3 eV too low, and that of an oxide of Al and Ti 1.5 eV too high. So a change in the barrier for electrons between insulators was no better than predicting none.", "caveats": ["By our own rule, a cell is partly crystallised if its cations' strongest Bragg peak is over half a perfect crystal's. Glassy ones have 0.15 to 0.4 of it, and some lie between.", "The hybrid's gaps of these glasses can miss those of real films by about 2 eV either way. Silica's is 9.9 eV against a measured 8.9 (Afanas'ev and Stesmans, 2000), and MgO's barriers on GaN are 2.3 eV for holes and 0.1 for electrons, against a measured 1.2 and 2.8 (Supardan and colleagues, 2019)."], "quench_ps": 13.8, "partly_crystallised": false, "density_g_cm3": 4.544, "optical_permittivity_zz": 5.177, "gap_ev": {"r2scan": 3.276, "hse06": 4.216, "dielectric_dependent_pbe0": 4.492, "dielectric_dependent_pbe0_with_vibrations": 4.039}, "cations": {"Sc": {"anions_around": 5.88, "median_bond_angstrom": 2.128}, "Zr": {"anions_around": 6.412, "median_bond_angstrom": 2.17}}, "largest_force_left_ev_angstrom": 0.046, "structure_from_learned_potential": {"lattice_angstrom": [[11.046, 0.0, 0.0], [0.0, 11.046, 0.0], [0.0, 0.0, 11.046]], "sites_fractional": [["Zr", 0.3251, 0.6715, 0.9863], ["Sc", 0.4153, 0.5357, 0.2584], ["Zr", 0.9852, 0.8949, 0.4387], ["O", 0.4235, 0.2687, 0.753], ["Sc", 0.352, 0.7706, 0.7252], ["O", 0.893, 0.7599, 0.2996], ["Sc", 0.5007, 0.7943, 0.1876], ["Zr", 0.8683, 0.6251, 0.9538], ["O", 0.3959, 0.914, 0.6233], ["N", 0.0423, 0.511, 0.5816], ["O", 0.2965, 0.2045, 0.2485], ["Sc", 0.2545, 0.6458, 0.4681], ["Zr", 0.4852, 0.0878, 0.68], ["O", 0.3064, 0.9711, 0.4175], ["O", 0.896, 0.1485, 0.8563], ["O", 0.5856, 0.5625, 0.3323], ["O", 0.1985, 0.7502, 0.1203], ["N", 0.3733, 0.7364, 0.3318], ["Sc", 0.7283, 0.0926, 0.4266], ["Zr", 0.9243, 0.5779, 0.4672], ["Sc", 0.3777, 0.0116, 0.9549], ["Sc", 0.7247, 0.3488, 0.5944], ["O", 0.9937, 0.046, 0.0752], ["O", 0.0294, 0.908, 0.8224], ["Zr", 0.4701, 0.8517, 0.4583], ["N", 0.0877, 0.9195, 0.5887], ["O", 0.4963, 0.9568, 0.2858], ["Sc", 0.1725, 0.3892, 0.3154], ["Sc", 0.5747, 0.3405, 0.8179], ["O", 0.4514, 0.6321, 0.1101], ["O", 0.4607, 0.8638, 0.0278], ["Zr", 0.5925, 0.5935, 0.526], ["N", 0.7881, 0.948, 0.75], ["N", 0.6791, 0.8109, 0.1484], ["O", 0.7762, 0.5535, 0.1128], ["O", 0.2736, 0.4398, 0.1559], ["Sc", 0.139, 0.5275, 0.749], ["O", 0.4494, 0.676, 0.8464], ["Sc", 0.4095, 0.1196, 0.3652], ["Zr", 0.2394, 0.2349, 0.7962], ["O", 0.1289, 0.7546, 0.3698], ["O", 0.0842, 0.9893, 0.3013], ["O", 0.4746, 0.1288, 0.0687], ["N", 0.1109, 0.1584, 0.6766], ["Zr", 0.1234, 0.3942, 0.0135], ["Sc", 0.7389, 0.8649, 0.5978], ["O", 0.2538, 0.8165, 0.8908], ["O", 0.7806, 0.0403, 0.2594], ["N", 0.0398, 0.5246, 0.3133], ["O", 0.3127, 0.4796, 0.4144], ["Sc", 0.8808, 0.3362, 0.8398], ["Zr", 0.0936, 0.8882, 0.9894], ["O", 0.5546, 0.4742, 0.6907], ["O", 0.8058, 0.4919, 0.3326], ["O", 0.6357, 0.7623, 0.4307], ["O", 0.5969, 0.9943, 0.533], ["O", 0.2027, 0.6862, 0.6625], ["N", 0.2379, 0.2425, 0.9878], ["O", 0.42, 0.684, 0.5606], ["Zr", 0.9506, 0.0369, 0.7003], ["Sc", 0.6365, 0.8697, 0.9587], ["O", 0.0138, 0.5443, 0.0732], ["O", 0.5593, 0.3921, 0.4845], ["Sc", 0.7187, 0.0899, 0.8386], ["Sc", 0.7293, 0.6657, 0.261], ["Sc", 0.8426, 0.9017, 0.1532], ["N", 0.7502, 0.4821, 0.8704], ["O", 0.7661, 0.2672, 0.4432], ["O", 0.9087, 0.7504, 0.5523], ["O", 0.6413, 0.7158, 0.6614], ["O", 0.2369, 0.3834, 0.6629], ["O", 0.0727, 0.3698, 0.8299], ["Sc", 0.6217, 0.6132, 0.8046], ["Zr", 0.2334, 0.0362, 0.5965], ["Sc", 0.3997, 0.3537, 0.5797], ["Zr", 0.0592, 0.3193, 0.5868], ["O", 0.887, 0.2994, 0.6579], ["N", 0.3124, 0.061, 0.7786], ["O", 0.6442, 0.2053, 0.6992], ["O", 0.7634, 0.525, 0.5559], ["N", 0.379, 0.1727, 0.5397], ["O", 0.9349, 0.3374, 0.0148], ["O", 0.5803, 0.1782, 0.318], ["O", 0.227, 0.5332, 0.9216], ["O", 0.7262, 0.7277, 0.9037], ["Sc", 0.9134, 0.4278, 0.1947], ["Sc", 0.611, 0.058, 0.179], ["Sc", 0.2432, 0.8662, 0.2774], ["Zr", 0.3908, 0.2918, 0.0897], ["N", 0.9583, 0.7831, 0.0568], ["O", 0.2324, 0.9886, 0.0954], ["O", 0.5454, 0.006, 0.8474], ["O", 0.7084, 0.257, 0.9384], ["N", 0.8638, 0.0039, 0.5186], ["O", 0.4983, 0.3909, 0.9699], ["Sc", 0.6732, 0.4096, 0.0431], ["Sc", 0.8555, 0.1739, 0.0497], ["O", 0.1043, 0.2662, 0.427], ["O", 0.7342, 0.0196, 0.0238], ["Sc", 0.0334, 0.7683, 0.6955], ["Zr", 0.0447, 0.6789, 0.2037], ["Zr", 0.1343, 0.121, 0.1843], ["Zr", 0.656, 0.3668, 0.3249], ["O", 0.9962, 0.6334, 0.8191], ["O", 0.0667, 0.2964, 0.1843], ["O", 0.522, 0.3872, 0.1969], ["O", 0.7634, 0.3027, 0.1746]]}, "structure_after_r2scan": {"lattice_angstrom": [[10.967, -0.022, 0.219], [-0.022, 10.89, -0.048], [0.219, -0.048, 11.292]], "sites_fractional": [["Zr", 0.3321, 0.6737, 0.9914], ["Sc", 0.4107, 0.5358, 0.2618], ["Zr", 0.986, 0.9004, 0.4351], ["O", 0.4288, 0.2673, 0.7576], ["Sc", 0.3607, 0.7624, 0.7284], ["O", 0.8919, 0.7679, 0.2918], ["Sc", 0.4959, 0.7928, 0.1889], ["Zr", 0.8683, 0.6288, 0.9584], ["O", 0.3988, 0.9072, 0.6265], ["N", 0.0569, 0.523, 0.5737], ["O", 0.29, 0.2001, 0.2475], ["Sc", 0.2449, 0.6364, 0.4795], ["Zr", 0.4903, 0.0836, 0.6814], ["O", 0.3045, 0.9671, 0.4279], ["O", 0.8957, 0.1484, 0.854], ["O", 0.5797, 0.5589, 0.3341], ["O", 0.2088, 0.7482, 0.1326], ["N", 0.3737, 0.7322, 0.339], ["Sc", 0.727, 0.0921, 0.4192], ["Zr", 0.9302, 0.5793, 0.4648], ["Sc", 0.3781, 0.0105, 0.9528], ["Sc", 0.732, 0.3442, 0.5918], ["O", 0.9877, 0.0454, 0.0726], ["O", 0.0317, 0.9151, 0.8153], ["Zr", 0.4691, 0.8476, 0.4593], ["N", 0.0803, 0.9258, 0.5855], ["O", 0.4898, 0.9566, 0.288], ["Sc", 0.1659, 0.3868, 0.3109], ["Sc", 0.5817, 0.3417, 0.8222], ["O", 0.453, 0.6285, 0.1129], ["O", 0.455, 0.86, 0.0328], ["Zr", 0.5952, 0.5911, 0.5263], ["N", 0.7933, 0.9483, 0.7417], ["N", 0.6756, 0.8114, 0.1484], ["O", 0.7728, 0.5542, 0.1128], ["O", 0.2702, 0.44, 0.154], ["Sc", 0.1404, 0.536, 0.7568], ["O", 0.4597, 0.6763, 0.8507], ["Sc", 0.4008, 0.1215, 0.3693], ["Zr", 0.2421, 0.2357, 0.7996], ["O", 0.1234, 0.7489, 0.3784], ["O", 0.0886, 0.9852, 0.2931], ["O", 0.4742, 0.1263, 0.0691], ["N", 0.1185, 0.1638, 0.6783], ["Zr", 0.1232, 0.3965, 0.0135], ["Sc", 0.7395, 0.8678, 0.5938], ["O", 0.2583, 0.8142, 0.8921], ["O", 0.7767, 0.0447, 0.2516], ["N", 0.0352, 0.5246, 0.3064], ["O", 0.3027, 0.4773, 0.4075], ["Sc", 0.884, 0.3358, 0.8407], ["Zr", 0.0926, 0.8927, 0.9747], ["O", 0.5614, 0.4712, 0.6926], ["O", 0.8007, 0.4956, 0.3315], ["O", 0.6382, 0.7588, 0.429], ["O", 0.5978, 0.9933, 0.5323], ["O", 0.2028, 0.6954, 0.6688], ["N", 0.2369, 0.2423, 0.9879], ["O", 0.4204, 0.6722, 0.5614], ["Zr", 0.9487, 0.0471, 0.6899], ["Sc", 0.6327, 0.8652, 0.9645], ["O", 0.0131, 0.5455, 0.075], ["O", 0.562, 0.3929, 0.4891], ["Sc", 0.7185, 0.0861, 0.8407], ["Sc", 0.7263, 0.6666, 0.265], ["Sc", 0.843, 0.9021, 0.1503], ["N", 0.7486, 0.4796, 0.872], ["O", 0.765, 0.2683, 0.4378], ["O", 0.9058, 0.754, 0.5458], ["O", 0.6391, 0.7182, 0.6572], ["O", 0.2438, 0.391, 0.6689], ["O", 0.0743, 0.3751, 0.8331], ["Sc", 0.6312, 0.6142, 0.7994], ["Zr", 0.2367, 0.0316, 0.6054], ["Sc", 0.4102, 0.3524, 0.5946], ["Zr", 0.0726, 0.3261, 0.5886], ["O", 0.8957, 0.2985, 0.6561], ["N", 0.3125, 0.0588, 0.7808], ["O", 0.6498, 0.2027, 0.7032], ["O", 0.7701, 0.5228, 0.5569], ["N", 0.3838, 0.1703, 0.5471], ["O", 0.9327, 0.3381, 0.0131], ["O", 0.5745, 0.178, 0.3218], ["O", 0.2286, 0.5386, 0.921], ["O", 0.7311, 0.7297, 0.9006], ["Sc", 0.9089, 0.4272, 0.1926], ["Sc", 0.606, 0.0585, 0.1801], ["Sc", 0.2427, 0.8583, 0.2905], ["Zr", 0.3887, 0.2921, 0.0903], ["N", 0.9624, 0.782, 0.0522], ["O", 0.2265, 0.9929, 0.073], ["O", 0.5461, 0.9988, 0.846], ["O", 0.7069, 0.2549, 0.9401], ["N", 0.8614, 0.0113, 0.5129], ["O", 0.4974, 0.3904, 0.9725], ["Sc", 0.669, 0.4105, 0.0451], ["Sc", 0.8508, 0.1736, 0.0475], ["O", 0.1027, 0.2683, 0.4308], ["O", 0.7305, 0.0169, 0.021], ["Sc", 0.0255, 0.7736, 0.6906], ["Zr", 0.0456, 0.6815, 0.2001], ["Zr", 0.1328, 0.1189, 0.1724], ["Zr", 0.6505, 0.3663, 0.3242], ["O", 0.9919, 0.6368, 0.8172], ["O", 0.0599, 0.2954, 0.182], ["O", 0.5169, 0.3827, 0.1991], ["O", 0.7574, 0.3012, 0.1726]]}, "run_times": ["r²SCAN and HSE06 on the channel's crystal in our DFT code (4 atoms): 11 s on 16 vCPUs (Intel Xeon).", "melt, quench and vibrations of the glass with PET-MAD, 6 runs (107 atoms): 2,643 to 2,856 s each on 4 vCPUs (AMD EPYC).", "r²SCAN relaxation of the glass in our DFT code, 6 runs (107 atoms): 158 to 293 s each on 16 vCPUs (Intel Xeon).", "levels of the glass in our DFT code, once with HSE06 and twice with dielectric-dependent PBE0, 6 runs (107 atoms): 425 to 522 s each on 16 vCPUs (Intel Xeon).", "melt and quench of the insulator on the channel with PET-MAD, 10 runs (291 atoms): 739 to 2,515 s each on 16 vCPUs (AMD EPYC, Intel Xeon).", "r²SCAN relaxation of the stack in our DFT code, 10 runs (381 atoms): 373 to 883 s each on 16 vCPUs (Intel Xeon)."]}